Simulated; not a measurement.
{"formula": "Ba3PbCl4F4", "space_group": "P4mm", "property": "electric field gradients and quadrupole couplings", "method": {"name": "r²SCAN", "program": "dft", "known_error": "In our tests on 74 crystals, 83 quadrupole couplings of various elements lay typically 10% from the measured ones, and within 25% four times in five, though small ones can be far off."}, "notes": ["The gradients are for atoms at rest. Vzz is the tensor's principal value of largest size. A coupling is the size of eQVzz/h, for the isotope's tabulated quadrupole moment Q (Stone, IAEA, INDC(NDS)-0833, 2021). A site's number counts its element's sites in the structure's order.", "Spin–orbit coupling is left out, which can move the gradients at and beside Pb. In our tests it moved some heavy elements' by next to nothing, and Bi's in Bi₂Se₃ by over half.", "We haven't compared a gradient at Pb with measurement, so the known error doesn't cover it.", "The remaining notes are on the crystal's structure and ground state.", "Without spin–orbit coupling, the gap in r²SCAN of a halide of Tl or Pb is typically about 10% too narrow.", "With spin–orbit coupling a gap in r²SCAN is usually too narrow, so it needn't be nearer the real one than the gap without."], "values": {"sites": {"Ba1": {"Vzz_1e21_V_per_m2": -0.15, "asymmetry": 0.0, "isotope": "137Ba", "quadrupole_coupling_size_MHz": 0.855, "highest_NQR_line_MHz": 0.428}, "Ba2": {"Vzz_1e21_V_per_m2": -0.79, "asymmetry": 0.0, "isotope": "137Ba", "quadrupole_coupling_size_MHz": 4.49, "highest_NQR_line_MHz": 2.25}, "Ba3": {"Vzz_1e21_V_per_m2": 0.78, "asymmetry": 0.0, "isotope": "137Ba", "quadrupole_coupling_size_MHz": 4.45, "highest_NQR_line_MHz": 2.23}, "Pb": {"Vzz_1e21_V_per_m2": 0.97, "asymmetry": 0.0}, "Cl1": {"Vzz_1e21_V_per_m2": -3.61, "asymmetry": 0.0, "Vzz_axis": "along c (towards a neighbouring Ba)", "isotope": "35Cl", "quadrupole_coupling_size_MHz": 7.13, "highest_NQR_line_MHz": 3.56}, "Cl2": {"Vzz_1e21_V_per_m2": -1.23, "asymmetry": 0.0, "Vzz_axis": "along c (towards a neighbouring Ba)", "isotope": "35Cl", "quadrupole_coupling_size_MHz": 2.43, "highest_NQR_line_MHz": 1.21}, "Cl3": {"Vzz_1e21_V_per_m2": 0.58, "asymmetry": 0.0, "Vzz_axis": "along c (towards a neighbouring Pb)", "isotope": "35Cl", "quadrupole_coupling_size_MHz": 1.15, "highest_NQR_line_MHz": 0.577}, "Cl4": {"Vzz_1e21_V_per_m2": -1.04, "asymmetry": 0.0, "Vzz_axis": "along c (towards a neighbouring Ba)", "isotope": "35Cl", "quadrupole_coupling_size_MHz": 2.06, "highest_NQR_line_MHz": 1.03}, "F1": {"Vzz_1e21_V_per_m2": 3.14, "asymmetry": 0.64}, "F2": {"Vzz_1e21_V_per_m2": 0.41, "asymmetry": 0.2}}}, "structure": {"cell": {"a": 4.34, "c": 14.426}, "sites": [["Ba", "1a", 0, 0, 0], ["Ba", "1a", 0, 0, 0.4894], ["Ba", "1b", 0.5, 0.5, 0.6989], ["Pb", "1b", 0.5, 0.5, 0.1991], ["Cl", "1a", 0, 0, 0.2676], ["Cl", "1a", 0, 0, 0.7752], ["Cl", "1b", 0.5, 0.5, 0.4143], ["Cl", "1b", 0.5, 0.5, 0.9255], ["F", "2c", 0.5, 0, 0.1039], ["F", "2c", 0.5, 0, 0.5947]], "relaxed_in": "r²SCAN", "starting_structure": "a calculated one, made by putting other elements into a structure from the Materials Project or the Crystallography Open Database and relaxing it with the learned potential PET-OMat"}, "ground_state": {"method": "r²SCAN", "program": "dft", "energy_above_hull_meV_per_atom": 9, "magnetic_order": "none"}, "notes_on_the_results": {"notes": ["By Löwdin's projections, Cl1's p orbital along the axis of Vzz holds 1.86 electrons, and the two across it 1.83 each on average; Cl2's p orbital along the axis of Vzz holds 1.84 electrons, and the two across it 1.83 each on average; Cl4's p orbital along the axis of Vzz holds 1.84 electrons, and the two across it 1.83 each on average. These counts move charge from anions to cations, so they compare only between sites with like neighbours, and to about 0.03 electron. In our tests an imbalance of under 0.2 electron followed the gradient poorly."]}, "run_times": {"this_property": ["r²SCAN single point with electric field gradients (12 atoms, 144 k-points): 19 s on 4 vCPUs (Intel Xeon).", "r²SCAN single point (12 atoms, 144 k-points): 26 s on 4 vCPUs (Intel Xeon).", "Together these used 3.0 vCPU-minutes."]}}